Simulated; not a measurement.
{"formula": "Mn6Si2B", "space_group": "P-62m", "property": "phonon spectrum", "method": {"name": "harmonic phonons by finite displacements in r²SCAN", "program": "The DFT code for the forces and phonopy 4.13 for the interpolation, with our own scripts for the force constants and sums", "known_error": "In our tests on crystals that r²SCAN makes magnetic metals, the highest optical frequency at Γ, without any longitudinal shift, was typically 4% from the measured one and at worst 19% (12 crystals), but it gave a stable ferromagnet (hcp Co) a large imaginary mode in two programs."}, "notes": ["The force constants are from frozen waves at 6 distinct wavevectors, on a superlattice that is at least 12 Å across.", "The electrons are smeared by 0.15 eV, which weakens any anomaly that comes from the Fermi surface.", "The sums over the modes are given whether or not the crystal survives to each temperature, and leave out anharmonicity, thermal expansion, the electrons' part and the spins' part.", "The k-points can move a metal's low modes far: in our tests a denser mesh raised one by half in one metal, and made a large imaginary one real in another.", "An instability that the Fermi surface causes between the calculated wavevectors could be missed, as could a weak one to a uniform strain.", "The Debye temperature is that of a Debye spectrum with the same mean frequency, and can lie far from the usual one, which rests on the sound waves.", "The dispersion's lines are in the reciprocal axes of the conventional cell, and run from Γ up to the wave that doubles the primitive cell. A point with * is interpolated, which is least sure for the lowest branches, and can make a real mode imaginary.", "The remaining notes are on the crystal's structure and ground state.", "r²SCAN can give a metal moments that are too large, or that the real one lacks, and can choose the wrong order.", "r²SCAN's large moments on Mn made several metals' volumes over 5% too large in our tests."], "values": {"has_imaginary_modes": false, "highest_frequency_cm-1": 615, "optical_frequencies_at_gamma_cm-1": [183, 183, 188, 200, 205, 205, 216, 217, 217, 235, 235, 272, 277, 279, 279, 308, 320, 352, 352, 368, 368, 410, 410, 590], "frequencies_at_zone_boundary_cm-1": {"L": [84, 135, 170, 177, 190, 192, 195, 197, 214, 222, 223, 230, 240, 246, 264, 266, 279, 285, 329, 345, 353, 356, 368, 368, 423, 425, 614], "A": [99, 138, 138, 184, 201, 201, 208, 208, 224, 224, 237, 241, 241, 251, 251, 255, 257, 275, 310, 349, 349, 356, 384, 384, 423, 423, 615], "M": [120, 122, 123, 146, 176, 176, 180, 195, 199, 211, 213, 215, 228, 235, 249, 274, 280, 293, 299, 309, 333, 370, 381, 386, 406, 410, 589]}, "dispersion_cm-1": {"(ζ, 0, 0)": {"ζ = 0": [0, 0, 0, 183, 183, 188, 200, 205, 205, 216, 217, 217, 235, 235, 272, 277, 279, 279, 308, 320, 352, 352, 368, 368, 410, 410, 590], "ζ = 1/4*": [64, 70, 98, 165, 180, 183, 192, 200, 202, 214, 217, 220, 227, 243, 251, 279, 286, 287, 298, 316, 340, 354, 379, 381, 407, 410, 590], "ζ = 1/2": [120, 122, 123, 146, 176, 176, 180, 195, 199, 211, 213, 215, 228, 235, 249, 274, 280, 293, 299, 309, 333, 370, 381, 386, 406, 410, 589]}, "(ζ, ζ, 0)": {"ζ = 0": [0, 0, 0, 183, 183, 188, 200, 205, 205, 216, 217, 217, 235, 235, 272, 277, 279, 279, 308, 320, 352, 352, 368, 368, 410, 410, 590], "ζ = 1/3*": [134, 137, 138, 138, 163, 163, 190, 191, 191, 212, 212, 226, 226, 235, 252, 271, 278, 278, 304, 304, 358, 365, 365, 394, 408, 408, 589], "ζ = 1/2": [120, 122, 123, 146, 176, 176, 180, 195, 199, 211, 213, 215, 228, 235, 249, 274, 280, 293, 299, 309, 333, 370, 381, 386, 406, 410, 589]}, "(0, 0, ζ)": {"ζ = 0": [0, 0, 0, 183, 183, 188, 200, 205, 205, 216, 217, 217, 235, 235, 272, 277, 279, 279, 308, 320, 352, 352, 368, 368, 410, 410, 590], "ζ = 1/4": [122, 122, 146, 148, 153, 153, 184, 191, 191, 228, 228, 230, 230, 242, 249, 270, 270, 300, 313, 330, 353, 353, 379, 379, 410, 410, 598], "ζ = 1/2": [99, 138, 138, 184, 201, 201, 208, 208, 224, 224, 237, 241, 241, 251, 251, 255, 257, 275, 310, 349, 349, 356, 384, 384, 423, 423, 615]}}, "density_of_states": {"bin_width_cm-1": 40, "percent_of_modes": [0, 1, 5, 7, 16, 21, 13, 9, 7, 10, 7, 0, 0, 0, 2, 2]}, "mean_frequency_cm-1": 268, "mean_frequency_by_element_cm-1": {"Mn": 224, "Si": 308, "B": 449}, "debye_temperature_of_the_mean_frequency_K": 513, "widest_gap_cm-1": 164, "branch_groups": [{"branches": 24, "range_cm-1": [0, 394], "kinetic_energy_percent": {"Mn": 74, "Si": 24}}, {"branches": 2, "range_cm-1": [406, 425], "kinetic_energy_percent": {"B": 77, "Mn": 15}}, {"branches": 1, "range_cm-1": [589, 615], "kinetic_energy_percent": {"B": 95}}], "zero_point_energy_meV_per_atom": 49.8, "vibrational_free_energy_meV_per_atom": {"50 K": 50, "100 K": 48, "200 K": 38, "298 K": 19, "600 K": -79, "1000 K": -266}, "vibrational_entropy_J_per_K_mol_atoms": {"50 K": 0.8, "100 K": 4.7, "200 K": 14.5, "298 K": 22.5, "600 K": 38.6, "1000 K": 51.0}, "isochoric_heat_capacity_J_per_K_mol_atoms": {"50 K": 2.4, "100 K": 9.7, "200 K": 18.3, "298 K": 21.5, "600 K": 24.0, "1000 K": 24.6}, "isochoric_specific_heat_at_298_K_J_per_g_K": 0.487, "mean_on_site_force_constant_N_per_m": {"Mn": 178, "Si": 168, "B": 138}, "rms_displacement_along_one_axis_at_298_K_Å": {"Mn": 0.065, "Si": 0.07, "B": 0.082}, "rms_displacement_along_one_axis_at_0_K_Å": {"Mn": 0.039, "Si": 0.047, "B": 0.063}, "rms_displacement_by_axis_at_298_K_Å": {"Mn": {"c": 0.067, "perpendicular to c": 0.063}, "Si": {"c": 0.081, "perpendicular to c": 0.064}, "B": {"c": 0.066, "perpendicular to c": 0.089}}}, "structure": {"cell": {"a": 6.371, "c": 3.061}, "sites": [["Mn", "3f", 0.2411, 0, 0], ["Mn", "3g", 0.6031, 0, 0.5], ["Si", "2c", "1/3", "2/3", 0], ["B", "1b", 0, 0, 0.5]], "relaxed_in": "r²SCAN", "starting_structure": "a calculated one from the Alexandria database"}, "ground_state": {"method": "r²SCAN", "program": "dft", "energy_above_hull_meV_per_atom": 38, "magnetic_order": "ferromagnetic"}, "notes_on_the_results": {"notes": ["The zone's boundary is listed only where a wave doubles the cell. The softest mode there has 77% of its kinetic energy on Mn and 21% on Si.", "The forces are those of its calculated ferromagnetic order at 0 K."]}, "run_times": {"this_property": ["r²SCAN single point (9 atoms, 1,024 k-points, spin-polarised): 93 s on 4 vCPUs (Intel Xeon).", "r²SCAN single point, 39 runs (spin-polarised): from 31 s (9 atoms, 1,024 k-points) to 4.8 min (18 atoms, 512 k-points) on 16 vCPUs, summing to 88 min.", "phonopy, phonon spectrum and thermal properties from given force constants (9 atoms): 2 s on 4 vCPUs (AMD EPYC).", "phonopy, phonon density of states from given force constants (9 atoms): 2 s on 4 vCPUs (AMD EPYC).", "phonopy, phonon dispersion from given force constants (9 atoms): 1 s on 4 vCPUs (AMD EPYC).", "Together these used 24 vCPU-hours."]}}